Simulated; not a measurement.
{"formula": "AgMgF3", "space_group": "Pnma", "property": "band gap under pressure", "method": {"name": "r²SCAN, from cells of slightly less and more volume with the shape and atoms relaxed, at 0 K", "program": "dft", "known_error": "In our tests of r²SCAN on nine mostly stiff crystals without moments, the gap's dE/d ln V was on average 1.0 eV from the measured one and its dE/dP 7 meV per GPa, though a soft crystal's error per GPa can be many times that."}, "notes": ["The remaining notes are on the crystal's structure and ground state.", "r²SCAN puts Cu's and Ag's filled d levels too high, so such a compound's gap is typically 1 to 2 eV too narrow, and can close."], "caution": "Some of these results are doubtful; see the notes after them.", "values": {"gap_slope_with_pressure_meV_per_GPa": 6.8, "gap_slope_with_log_volume_eV": -0.65, "least_direct_gap_slope_with_log_volume_eV": -0.65, "hydrostatic_bulk_modulus_GPa": 94.7}, "structure": {"cell": {"a": 5.539, "b": 7.773, "c": 5.53}, "sites": [["Ag", "4c", 0.015, 0.25, 0.5044], ["Mg", "4a", 0, 0, 0], ["F", "4c", 0.4925, 0.25, 0.4299], ["F", "8d", 0.2307, 0.5364, 0.2694]], "relaxed_in": "r²SCAN", "starting_structure": "a calculated one from the Alexandria database"}, "ground_state": {"method": "r²SCAN", "program": "dft", "energy_above_hull_meV_per_atom": 0, "band_gap_eV": 2.75, "magnetic_order": "none"}, "notes_on_the_results": {"notes": ["With 2% less and more volume (steps of 0.02 in ln V), and the shape and atoms relaxed, the pressure changes by +1.98 and −1.81 GPa, which is a bulk modulus of 94.7 GPa. Each 1% of volume changes a by 0.37%, b by 0.37% and c by 0.26%.", "The r²SCAN gap changes by +14 meV when squeezed and by −12 meV when stretched, so dE/d ln V is −0.65 eV and dE/dP is 6.8 meV per GPa.", "The gap stays direct, so the least direct gap has nearly the same slope.", "Its elastic constants didn't settle whether the structure is mechanically stable, and these results are for it with its symmetry kept.", "A slope of under 1 eV in the volume is within the method's error, so even its sign is unsure."]}, "run_times": {"this_property": ["r²SCAN relaxation in a fixed cell, 8 runs (20 atoms, 150 k-points): from 10 s (6 steps) to 40 s (8 steps) on 16 vCPUs, summing to 3.5 min.", "r²SCAN single point with band energies (20 atoms, 36 k-points, bands at 54 k-points): 11 s on 16 vCPUs (Intel Xeon).", "r²SCAN single point with band energies, 2 runs (20 atoms, 36 k-points, bands at 40 k-points): 28 to 29 s each on 4 vCPUs (Intel Xeon).", "Together these used 63 vCPU-minutes."]}}